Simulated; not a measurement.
{"formula": "RbMnAs", "space_group": "P4/nmm", "property": "magnetic ordering temperature, exchange couplings and magnons", "method": {"name": "r²SCAN linear response, with a classical Monte Carlo", "program": "The DFT code and UppASD 6.0.2"}, "notes": ["The spins are turned slightly, with all the electrons free to relax, and the energy is mapped on E = −Σ J e·e over pairs of unit vectors, so a positive J favours parallel spins.", "The magnons are from linear spin-wave theory without anisotropy.", "The Curie–Weiss temperature is much rougher than an ordering temperature, and can have the wrong sign where couplings compete.", "A coupling's neighbours are the number of such pairs that an atom of its first site has, on average.", "With the same couplings, quantum spins S would have mean-field and Curie–Weiss temperatures (S + 1)/S times as large as these classical ones.", "The remaining notes are on the crystal's structure and ground state.", "Without a U, the gap in r²SCAN+rVV10 of a compound with moments on an open d shell can be several times too narrow.", "r²SCAN+rVV10 can choose the wrong magnetic order, or give one to a crystal that really has none."], "caution": "Some of these results are doubtful; see the notes after them.", "structure": {"origin_choice": 2, "cell": {"a": 4.381, "c": 8.14}, "sites": [["Rb", "2c", 0.25, 0.25, 0.3555], ["Mn", "2a", 0.75, 0.25, 0], ["As", "2c", 0.25, 0.25, 0.8271]], "relaxed_in": "r²SCAN+rVV10", "starting_structure": "a measured one from the Crystallography Open Database"}, "values": {"neel_temperature_K": 333, "mean_field_temperature_K": 947, "curie_weiss_temperature_K": -1720, "model_keeps_the_order": true, "magnon_bandwidth_meV": 106, "fastest_magnon_speed_km_per_s": 31, "slowest_magnon_speed_km_per_s": 9.8, "mean_spins_with_what_they_induce_μB": {"Mn": 4.66}, "chief_couplings": [{"pair": "Mn–Mn", "distance_Å": 3.1, "neighbours": 4, "spins": "opposed", "J_meV": -86.0}, {"pair": "Mn–Mn", "distance_Å": 4.38, "neighbours": 4, "spins": "parallel", "J_meV": -25.0}, {"pair": "Mn–Mn", "distance_Å": 6.2, "neighbours": 4, "spins": "parallel", "J_meV": 0.3}, {"pair": "Mn–Mn", "distance_Å": 10.23, "neighbours": 8, "spins": "opposed", "J_meV": -0.11}]}, "measured": ["The measured magnetic order is antiferromagnetic, with a magnetic cell doubled along c, by neutron diffraction (Schucht et al., Zeitschrift für anorganische und allgemeine Chemie, 1999).", "A real order can be non-collinear, or repeat over a longer distance than any of the few arrangements that are calculated."], "ground_state": {"method": "r²SCAN+rVV10", "program": "dft", "energy_above_hull_meV_per_atom": 0, "magnetic_order": "antiferromagnetic"}, "notes_on_the_results": {"notes": ["In this calculation it is an insulator.", "All of one atom's couplings add up to: Mn +245 meV. In such a sum each counts as positive where it favours this order. The model fades them out between 7 and 14 Å, and each sum is of the faded ones, though the chief couplings are given whole. In the model, parallel spins lie 345 meV per spin above this order, with the structure held.", "In the model this order is stable against every small turn, so no spiral, canting or other order lies lower.", "In one direction its order has next to no stiffness, since its layers or chains are hardly coupled or since couplings cancel, and a lone layer or chain of such spins never quite orders. So the Monte Carlo's figure is only an estimate: the temperature at which the order spreads across the finite sample that was simulated, or across one of its layers. Whether and where the real crystal orders would depend on its anisotropy and on quantum fluctuations, which are left out.", "The response is on a k-mesh of 98 points, with a smearing of 0.05 eV.", "For Cr, Mn, Fe and Ni, r²SCAN's couplings are usually too strong (judging by Alaei et al., arXiv:2504.15764). Classical spins order too low, which partly hides that in the temperature."]}, "run_times": {"this_property": ["r²SCAN single point (12 atoms, 50 k-points, spin-polarised, light settings): 10 s on 4 vCPUs (AMD EPYC).", "r²SCAN single point with exchange couplings (12 atoms, 98 k-points, spin-polarised): 3.4 min on 16 vCPUs (Intel Xeon).", "UppASD, classical Heisenberg Monte Carlo temperature scan with the model's ground state and spin waves (4 spins and 316 couplings per cell, supercells of some thousands of spins): 3.5 min on 2 vCPUs (AMD EPYC).", "Together these used 62 vCPU-minutes."]}}